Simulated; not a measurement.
{"step": "SiHC(CH3)(NCH3)2* → SiC(CH3)(NCH3)2* + H*", "face": "Ni(111)", "about": "Part of a network of reactions for the thermal atomic layer deposition of Ni on itself. The slab was cut from the crystal at rev-vdW-DF2's lattice (a = 3.497 Å), and is 6.1 Å thick, with its lowest 50% of atoms held. It's a magnet in rev-vdW-DF2, with up to 0.7 μB on an atom, and the learned potentials that proposed its structures take no spin. In rev-vdW-DF2's tests of this slab with Cl, CO and an adatom, a finer k-mesh than the energies' moved an energy of adsorption by up to 0.01 eV (0.8%), a wider cell (where the site was the same) by 0.007 eV (0.4%), and more held layers by 0.01 eV (0.6%), where the percentages are of those energies' mean size. r²SCAN+rVV10 makes the clean slab a stronger magnet than rev-vdW-DF2 does (0.81 μB an atom against 0.65), and can stand apart on it: counted from CH₄ and H₂, it puts a C atom 0.48 eV higher, against at most 0.13 on the pure metals without spin.", "method": "Plane-wave PAW DFT in our DFT code. rev-vdW-DF2 made the structures and vibrations, from starts that learned potentials proposed, and r²SCAN+rVV10, optB88-vdW and RPBE are single points on those structures. optB88-vdW is close kin to rev-vdW-DF2, so their agreement shows little, and RPBE has no dispersion, so it binds large fragments too weakly. A star marks what is adsorbed. Each fragment is alone in its cell on a clean face, where a film that grows is crowded and rough. Energies are electronic, with no zero-point energy unless they say so. The slab is Ni64, with its lowest 32 atoms held, in a cell of 0.85 nm² by 22.5 Å, with a dipole correction. Its k-mesh is 2×2 shifted for structures and 3×3 shifted for energies, which are extrapolated from a Gaussian smearing of 0.2 eV. Each energy had a search for lower electronic states. rev-vdW-DF2's also tested for a magnet, and the other methods have spin only where it found one. Wavenumbers are with the slab held still, so by the reduced mass the stretch of a bond to one of its atoms is too low, by up to about half where that atom is much the lighter. Reactants and products are each at their lowest found, and apart, from runs that aren't among those timed here. Atoms count as bonded within 1.22 times the sum of their covalent radii plus 0.1 Å, and hollows of different stacking aren't told apart.", "search": "The learned potential PET-MAD began 18 scans and 40 guesses with the bonds half made, and refined the lowest, which it also tried at 24 other places. Another learned potential climbed from 32 copies of the lowest tops. DFT tried 4 of the lowest paths, and a lower one may exist. Moves between sites and conformers are taken to be faster than the step. One calculator jumped between all these structures, which is the likely cause of any warning on its trajectory's energy.", "known_errors": ["Against 15 barriers of small molecules on Ru, Rh, Ir and NiAl, derived from measurements (three are those of functionals that match molecular beams, one of them RPBE), the mean absolute error was 0.41 eV (46% of the mean size) in rev-vdW-DF2, 0.50 (55%) in r²SCAN+rVV10, 0.35 (39%) in optB88-vdW and 0.16 (18%) in RPBE. On average rev-vdW-DF2 put the 7 from the gas 0.56 eV (77%) too low, the 5 splittings on the surface 0.29 eV (31%) too low and the 3 recombinations 0.28 eV (22%) too high. In rev-vdW-DF2, 29 differences between them of over 0.2 eV (0.87 on average) were 58% off, and 86% had the right sign. So rev-vdW-DF2 missed our pass mark (0.2 eV and 25%, with differences under 50% off and 85% right in sign). RPBE met it. Trends between faces are barely tested. No measured case had a halogen, a precursor or a large ligand, or was on Mo or a silicide.", "A random 162 steps were searched again on PET-MAD alone, about three times as hard and from another seed. In rev-vdW-DF2 its top was over 0.1 eV lower (about 14% of a typical barrier) in 24, and that much higher in 11. Only 10 of the lower ones were converged saddles that lead to the products, and those were at most 0.5 eV lower.", "As a test of the program alone, VASP made r²SCAN+rVV10 single points on the same structures for 1099 steps of smaller fragments without spin. Its barriers differed from our DFT code's by a mean 0.004 eV (0.6% of their mean size), and by at most 0.03."], "outcome": "The top is a saddle that was converged on DFT's forces, with a negative curvature along its mode. DFT relaxations from its two sides gave the structures before and after it. Those could stop at 0.05 eV/Å, so either may be a shelf and no true minimum. The saddle's mode hardly changes the reacting Si–H distance, so it's mainly another motion, such as a turn, a slide or an approach to the slab.", "top_above_the_reactants_eV": {"rev-vdW-DF2": 0.09, "r²SCAN+rVV10": 0.07, "optB88-vdW": 0.09, "RPBE": 0.11, "range": "0.04 eV, of values near zero (0.02 eV without RPBE)"}, "reaction_energy_eV": {"rev-vdW-DF2": -0.12, "r²SCAN+rVV10": 0.11, "optB88-vdW": -0.1, "RPBE": -0.12, "range": "0.23 eV, 204% of their mean size (0.23 eV without RPBE)", "signs": "differ"}, "rates": {"about": "By transition-state theory, at kT/h over the highest in free energy of the top and the two sides, with no tunnelling, diffusion or count of equivalent paths. Where two fragments meet, a constant is per site, and is to be multiplied by both coverages. The adsorbate's atoms vibrate harmonically on a rigid slab, with imaginary modes and those under 50 cm⁻¹ raised to that, which understates the entropy of what is loosely bound.", "°C": [200, 300, 400], "forward": {"rev-vdW-DF2_zero_point_change_to_the_top_eV": -0.02, "rev-vdW-DF2_prefactor_over_the_top_at_300_°C_per_s": "4.6e+12", "log10_rate_constant_per_s": {"rev-vdW-DF2": [12.0, 12.1, 12.2], "r²SCAN+rVV10": [11.6, 11.9, 12.1], "optB88-vdW": [11.9, 12.0, 12.2], "RPBE": [11.7, 11.9, 12.1], "range": [0.4, 0.2, 0.1], "range_without_RPBE": [0.4, 0.2, 0.1]}}, "backward": {"rev-vdW-DF2_zero_point_change_to_the_top_eV": -0.02, "rev-vdW-DF2_prefactor_over_the_top_at_300_°C_per_s": "9.1e+12", "log10_rate_constant_per_s": {"rev-vdW-DF2": [10.9, 11.3, 11.6], "r²SCAN+rVV10": [13.0, 13.1, 13.1], "optB88-vdW": [11.0, 11.4, 11.7], "RPBE": [10.6, 11.1, 11.4], "range": [2.4, 2.0, 1.7], "range_without_RPBE": [2.1, 1.8, 1.5]}}}, "in_rev-vdW-DF2": {"apart": {"SiHC(CH3)(NCH3)2*": "N to 2 Ni (×2); Si to 3 Ni", "SiC(CH3)(NCH3)2*": "N to 2 Ni (×2); Si to 3 Ni", "H*": "H to 3 Ni"}, "along_the_path": {"before": {"eV_against_the_top_on_the_structures_mesh": -0.09, "parting_Si11–H12_Å": 1.51, "bonded": "N to 2 Ni (×2); Si to 3 Ni"}, "top": {"eV_against_the_top_on_the_structures_mesh": 0.0, "parting_Si11–H12_Å": 1.55, "bonded": "N to 2 Ni (×2); Si to 3 Ni"}, "after": {"eV_against_the_top_on_the_structures_mesh": -1.68, "parting_Si11–H12_Å": 2.84, "bonded": "N to 2 Ni; Si to 3 Ni; H to 3 Ni; N to 1 Ni"}}, "at_the_top": {"bonds_to_the_slab_Å": {"N5–Ni(s)": [1.97, 2.06], "Si11–Ni(s)": [2.16, 2.33, 2.54], "N13–Ni(s)": [1.96, 2.04]}, "own_bonds_Å": {"C1–N5": 1.48, "N5–C6": 1.46, "C6–C7": 1.52, "C6–Si11": 2.11, "Si11–H12": 1.55, "C6–N13": 1.45, "N13–C14": 1.47}, "bader_charge_e": -0.33, "bader_charges_e": {"C1": 0.28, "N5": -0.96, "C6": 0.26, "C7": 0.03, "Si11": 1.22, "N13": -0.97, "C14": 0.31}, "work_function_eV": {"clean": 5.33, "with_it": 3.88}, "d_band_centre_of_the_bonded_atoms_when_clean_eV": -1.46, "moment_of_the_cell_μB": {"clean": 41.45, "with_it": 40.7}, "largest_move_of_a_slab_atom_Å": 0.17, "wavenumbers_cm-1": "387i 101 109 125 144 184 211 232 248 266 278 291 309 345 358 397 446 464 518 556 638 699 850 982 997 1050 1055 1062 1072 1108 1144 1186 1347 1374 1378 1390 1392 1420 1424 1442 1460 1846 2786 2821 2908 2921 2932 2963 2980 3032 3059", "structure_Å": "C1 0.00 0.00 2.52; H2 -0.02 0.94 3.10; H3 0.12 -0.86 3.20; H4 0.90 0.02 1.87; N5 -1.21 -0.20 1.69; C6 -2.44 0.06 2.43; C7 -2.39 -0.23 3.92; H8 -1.56 0.29 4.40; H9 -3.31 0.12 4.41; H10 -2.28 -1.31 4.10; Si11 -2.30 2.07 1.80; H12 -0.96 2.66 2.32; N13 -3.60 -0.44 1.71; C14 -4.72 -0.81 2.59; H15 -4.44 -1.62 3.29; H16 -5.10 0.06 3.15; H17 -5.56 -1.19 1.98; Ni(s) -0.69 -1.46 0.15; Ni(s) -1.68 0.71 0.01; Ni(s) -3.15 2.91 0.00; Ni(s) -0.61 2.89 0.09; Ni(s) -3.18 -1.48 0.10; Ni(s) -4.28 0.68 0.15"}}, "notes": ["Past the top further bonds part, to give Me-amd* + H* + Si*, so the path doesn't end at the equation's products, and any backward rate follows only from detailed balance.", "In r²SCAN+rVV10 the top lies below the reactants or the products, so the barrier is only the rise to the higher of those."], "run_times": ["a search for a fragment's poses with the learned potential PET-MAD (81 atoms): 1,134 s on 16 vCPUs (Intel Xeon).", "a search for a step's saddles with the learned potential PET-MAD (81 atoms): 3,035 s on 16 vCPUs (Intel Xeon).", "rev-vdW-DF2 search for a saddle and its ends in our DFT code, with the learned potential PET-MAD choosing the steps, 2 runs (81 atoms): 757 to 1,735 s each on 16 vCPUs (AMD EPYC, Intel Xeon).", "rev-vdW-DF2 relaxation of a slab in our DFT code (64 atoms): 78 s on 16 vCPUs (AMD EPYC).", "rev-vdW-DF2 single point on a slab in our DFT code, with a search for lower electronic states, 3 runs (64 to 81 atoms): 145 to 211 s each on 16 vCPUs (AMD EPYC, Intel Xeon).", "r²SCAN+rVV10 single point on a slab in our DFT code, with a search for lower electronic states, 2 runs (64 to 81 atoms): 462 to 550 s each on 16 vCPUs (AMD EPYC, Intel Xeon).", "optB88-vdW single point on a slab in our DFT code, with a search for lower electronic states, 2 runs (64 to 81 atoms): 158 to 554 s each on 16 vCPUs (AMD EPYC, Intel Xeon).", "RPBE single point on a slab in our DFT code, with a search for lower electronic states, 2 runs (64 to 81 atoms): 114 to 316 s each on 16 vCPUs (AMD EPYC, Intel Xeon).", "searches for saddles and their ends with a learned potential, and not DFT (81 atoms): 24 s on one shared H100.", "rev-vdW-DF2 force constants of an adsorbate by finite differences in our DFT code, 3 runs (81 atoms): 793 to 1,347 s each on 16 vCPUs (AMD EPYC, Intel Xeon)."]}